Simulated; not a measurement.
{"formula": "K3MnCrO8", "space_group": "R3m", "property": "surface energy and band edges", "of": {"face": "(0 1 -1 5)", "terminations": ["3 O, with O at 0.61 Å beneath it as cut", "O, with 2 O at 0.12 Å beneath it as cut"]}, "method": {"name": "r²SCAN on a slab", "program": "dft"}, "notes": ["The cut breaks 22.3 K–O (2.67 to 3.33 Å) bonds per nm², for the two new faces together.", "The slab's two sides differ, so its energy and stress are their means, and any pair of numbers is in the order of the terminations.", "The slab is bare and stoichiometric. A learned potential (PET-OMat) chose its cut."], "caution": "Some of these results are doubtful; see the notes after them.", "values": {"mean_surface_energy_J_per_m2": null, "ionisation_energy_eV": null, "electron_affinity_eV": null}, "structure": {"cell": {"a": 5.755, "c": 21.16}, "sites": [["K", "3a", 0, 0, 0], ["K", "3a", 0, 0, 0.1935], ["K", "3a", 0, 0, 0.4054], ["Mn", "3a", 0, 0, 0.6066], ["Cr", "3a", 0, 0, 0.7921], ["O", "3a", 0, 0, 0.5316], ["O", "3a", 0, 0, 0.8696], ["O", "9b", 0.1547, 0.8453, 0.7653], ["O", "9b", 0.1821, 0.8179, 0.2984]], "relaxed_in": "r²SCAN", "starting_structure": "a calculated one from the Materials Project", "slab": {"atoms": 78, "thickness_A": 19.4, "surface_cell": {"a": 5.75, "b": 11.27, "gamma": 75.2}}}, "ground_state": {"method": "r²SCAN", "program": "dft", "energy_above_hull_meV_per_atom": 8, "magnetic_order": "none"}, "notes_on_the_results": {"notes": ["As cut, the slab has an electric field inside, from a polar cut or from charge that passes between its sides, and it wasn't relaxed. Another termination of this face needn't have one. Such a field tilts a slab's levels, and makes its energy depend on its thickness. So its figures are unreliable, and none is given as a value.", "The remaining notes are on the crystal's structure and ground state.", "At its size, the gap in r²SCAN is typically 20 to 40% too narrow, by our tests, and can be under half the real one."], "on_the_method": {"known_error": "None applies, since it gives no value."}}, "run_times": {"this_property": ["The learned potential PET-OMat, first guess at the structure, which DFT may not use (13 atoms): 10 s on 4 vCPUs (AMD EPYC).", "The learned potential PET-OMat, screening and relaxations of candidate slabs, 6 runs (at most 128 atoms): from 2.4 min (1 face) to 5.9 min (12 faces) on 16 vCPUs (Intel Xeon), summing to 23 min.", "r²SCAN single point, 9 runs: from 11 s (13 atoms, 4×4×4 k-mesh) to 48 s (39 atoms, 16 k-points, cell with vacuum) on 4 vCPUs (Intel Xeon), summing to 4.1 min.", "r²SCAN single point, 23 runs: from 15 s (52 atoms, 6 k-points, cell with vacuum) to 10 min (130 atoms, 35 k-points, cell with vacuum) on 16 vCPUs, summing to 45 min.", "r²SCAN relaxation in a fixed cell, 2 runs (cell with vacuum): 47 s (52 atoms, 6 k-points, 7 steps) and 52 s (78 atoms, 9 k-points, 6 steps) on 16 vCPUs (Intel Xeon).", "r²SCAN single point with band energies (78 atoms, 12 k-points, bands at 17 k-points, cell with vacuum): 98 s on 16 vCPUs (Intel Xeon).", "r²SCAN single point with band energies, 2 runs (13 atoms, bands at 1 k-point): 9 s (49 k-points) and 13 s (108 k-points) on 4 vCPUs (Intel Xeon).", "HSE06 single point with band energies (13 atoms, 108 k-points, bands at 2 k-points): 49 s on 16 vCPUs (Intel Xeon).", "HSE06 single point (52 atoms, 6 k-points, cell with vacuum): 97 s on 16 vCPUs (Intel Xeon).", "Together these used 20 vCPU-hours.", "These runs were for 10 cuts of its faces together."]}}